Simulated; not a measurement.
{"formula": "Sr3IrO6", "space_group": "P2_1/c", "property": "effective masses", "method": {"name": "r²SCAN without spin–orbit coupling or phonons, as the bare bands' conductivity masses, averaged over each edge's carriers at 300 K", "program": "The DFT code and BoltzTraP2 26.3.1"}, "notes": ["A carrier's mass is the harmonic mean over directions.", "The distance to the next band is the least at one k-point, among the states within 0.1 eV of the edge.", "Spin–orbit coupling on its heavy atoms can change the masses markedly.", "The moments are held in their order, which a real crystal may have lost at 300 K. Another order, even of nearly the same energy, can halve or double a heavy mass.", "Coordinates of k are in the reciprocal axes of the conventional cell.", "The remaining notes are on the crystal's structure and ground state.", "With spin–orbit coupling a gap in r²SCAN is usually too narrow, so it needn't be nearer the real one than the gap without.", "The magnetic orders were compared without spin–orbit coupling, which is strong on Ir, and can change which is lowest.", "r²SCAN can choose the wrong magnetic order, or give one to a crystal that really has none."], "caution": "Some of these results are doubtful; see the notes after them.", "structure": {"cell": {"a": 5.816, "b": 6.056, "c": 10.134, "beta": 124.64}, "sites": [["Sr", "2a", 0, 0, 0], ["Sr", "4e", 0.2627, 0.0537, 0.7476], ["Ir", "2d", 0.5, 0, 0.5], ["O", "4e", 0.1821, 0.0419, 0.2812], ["O", "4e", 0.2757, 0.6762, 0.0451], ["O", "4e", 0.3921, 0.2355, 0.0609]], "relaxed_in": "r²SCAN", "starting_structure": "a calculated one from the Open Quantum Materials Database"}, "values": {"electron_mass_mₑ": 1.4, "electron_masses_by_direction_mₑ": {"along b": 0.85, "along a": 1.1, "normal to the ab plane": 30}, "electron_density_of_states_mass_mₑ": 2.0, "effective_density_of_conduction_states_at_300_K_per_cm3": 6.9e+19, "conduction_bottom_at": "zone-boundary point k = (0, 0, 0.5)", "distance_to_the_next_conduction_band_of_its_spin_eV": 0.22, "hole_mass_mₑ": 4.5, "hole_masses_by_direction_mₑ": {"along b": 2.7, "along a": 4.6, "normal to the ab plane": 12}, "hole_density_of_states_mass_mₑ": 5.3, "effective_density_of_valence_states_at_300_K_per_cm3": 3.1e+20, "valence_top_at": "zone-boundary point k = (0.5, 0.5, 0)", "distance_to_the_next_valence_band_of_its_spin_eV": 0.05}, "ground_state": {"method": "r²SCAN", "program": "dft", "energy_above_hull_meV_per_atom": 14, "magnetic_order": "antiferromagnetic"}, "notes_on_the_results": {"notes": ["The gap of these bands, 0.78 eV, is well under HSE06's, 1.96, so their edges may be other states than the real ones, or have other shapes.", "The remaining notes are on the crystal's structure and ground state.", "The crystal lies 14 meV per atom above another structure of this formula, one built by analogy with a form of Sr₃WO₆, in space group P1.", "Without a U, the gap in r²SCAN of a compound with moments on an open d shell can be several times too narrow."], "on_the_method": {"known_error": "We have no test on magnets or on bands as narrow as its holes', whose masses depend strongly on the functional, and whose real carriers often hop as small polarons."}}, "run_times": {"this_property": ["r²SCAN single point with band energies, 5 runs (20 atoms, 140 k-points, spin-polarised): from 64 s (bands at 320 k-points) to 2.6 min (bands at 302 k-points) on 16 vCPUs, summing to 8.8 min.", "BoltzTraP2, band interpolation and Boltzmann transport (20 atoms, 12 bands, 631 irreducible k-points): 6 s on 4 vCPUs (AMD EPYC).", "Together these used 2.3 vCPU-hours."]}}